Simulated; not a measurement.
{"formula": "Zr2FeIn", "space_group": "P4/mmm", "property": "magnetocrystalline anisotropy and orbital moments", "method": {"name": "r²SCAN with spin–orbit coupling, in the projected form, by second variation, summed by tetrahedra", "program": "dft", "known_error": "On 20 ferromagnetic metals in our tests, given their measured structures and orders, it had the measured easy direction for 16 and the anisotropy constant within a factor of two for 10, but another order can reverse its sign. r²SCAN has no unique form for spins that can tilt. On 60 random magnets with small cells, in the DFT code but with smearing, older PAW data and coarser k-meshes, the spin–orbit part in its multicollinear form, which we trust less, differed from the projected form's by a median of 21%, and had the other sign for 6. In the projected form, second variation came within 10% of self-consistent runs for 56 of the 58 of those that had both."}, "notes": ["The anisotropy is for 0 K, and includes the dipolar energy. We haven't tested the orbital moments against measurements.", "The remaining notes are on the crystal's structure and ground state.", "r²SCAN puts the magnetic metals Cr, Fe and Co too low in energy beside many of their compounds, so one that has been made can seem unstable, most of all where that element is among its competing phases.", "r²SCAN can give a metal moments that are too large, or that the real one lacks, and can choose the wrong order."], "structure": {"cell": {"a": 3.302, "c": 7.166}, "sites": [["Zr", "2g", 0, 0, 0.2136], ["Fe", "1c", 0.5, 0.5, 0], ["In", "1d", 0.5, 0.5, 0.5]], "relaxed_in": "r²SCAN", "starting_structure": "a calculated one from the Alexandria database"}, "values": {"anisotropy_constant_MJ_per_m3": -0.22, "anisotropy_energy_meV_per_magnetic_atom": -0.11, "easy_plane_at_right_angles_to": "c", "direction_is_clear_of_the_k_point_error": true, "spin_magnetisation_T": 0.14, "orbital_moments_μB": {"spins along c": {"Zr": -0.015, "Fe": 0.039}, "spins along a": {"Zr": -0.019, "Fe": 0.042}}}, "ground_state": {"method": "r²SCAN", "program": "dft", "energy_above_hull_meV_per_atom": 86, "magnetic_order": "ferromagnetic"}, "notes_on_the_results": {"notes": ["Spin–orbit coupling is added to the collinear state by second variation. In r²SCAN the spin moments within atomic spheres are Zr −0.34, Fe 2.05, In 0.03 μB. The magnetic atoms are taken to be those of Fe.", "The spins lie in the plane at right angles to c. Along c they cost 0.109 meV per magnetic atom more, so K = −0.224 MJ/m³, to within about 0.009 from the k-points and how they are summed.", "In meV per magnetic atom, the energy along a less that along c is made of −0.100 from spin–orbit coupling in second variation with smearing, +0.000 from removing the smearing and −0.009 from the dipolar fields between the atoms (without a sample's shape). Half the change in each element's spin–orbit energy is Zr −0.025, Fe −0.065, In −0.013. That splits what two elements cause together equally between them, and would add up to the first part if second order were exact.", "Orbital moments are means over a site's atoms, projected on orthogonalised (Löwdin) atomic orbitals, in second variation, and positive where parallel to the atom's spin.", "The anisotropy field 2|K|/M would be 4.1 T, but no field, magnetic hardness or energy product is given as a value where μ₀M is under 0.2 T.", "The dipolar part is summed over the spin density of the run without spin–orbit coupling. It leaves out each atom's field on itself, taking an atom to be all the points that lie nearest to it. With touching spheres as the atoms, it would be −0.007 meV per magnetic atom, in place of −0.009.", "In its projected form, r²SCAN sees the spin density only along the direction that is being tested, so a tilt of the spins away from that direction has no exchange field.", "The finest k-mesh has 3,888 points. The directions' energies are summed on it by tetrahedra, which have no smearing but converge more slowly with the k-mesh. The density, the spin and orbital moments and the elements' shares have a Gaussian smearing of 0.1 eV. The PAW data and the cutoff, of 561 eV, are the defaults of the DFT code."]}, "run_times": {"this_property": ["r²SCAN single point (4 atoms, 486 k-points, spin-polarised): 17 s on 4 vCPUs (Intel Xeon).", "NumPy and SciPy, dipolar sum over the spin density: 2 s on 4 vCPUs (Intel Xeon).", "r²SCAN single point with force-theorem magnetic anisotropy, continued from the converged state (4 atoms, 486 k-points, 3,888-point k-mesh for the non-self-consistent bands, spin-polarised): 1.8 min on 4 vCPUs (Intel Xeon).", "Together these used 8.3 vCPU-minutes."]}}